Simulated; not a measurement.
{"formula": "Na2NiRh3F12", "space_group": "R-3m", "property": "band gap", "method": {"name": "HSE06, without phonons or spin–orbit coupling", "program": "dft", "known_error": "In our tests HSE06 and r²SCAN disagreed on which magnets are half-metals, as on Co₂MnSi and Co₂FeSi, and we have no test of one spin's gap against measurement."}, "notes": ["HSE06 exaggerates a metal's splitting of the spins, and can make a half-metal of one that really has no such gap, or no moments.", "The calculation keeps the crystal's symmetry, so it could miss a gap that needs orbitals or charges to order, or atoms to pair.", "Spin–orbit coupling, which is left out, can open a gap in a partly filled 4d or 5d shell.", "An atomic sphere holds only a third to three quarters of a 4d or 5d ion's spin.", "The remaining notes are on the crystal's structure and ground state.", "r²SCAN+U can choose the wrong magnetic order, or give one to a crystal that really has none."], "caution": "The crystal's structure or ground state is in some doubt; see the notes after the results.", "structure": {"cell": {"a": 7.429, "c": 17.941}, "sites": [["Na", "6c", 0, 0, 0.2983], ["Ni", "3a", 0, 0, 0], ["Rh", "9d", 0.5, 0, 0.5], ["F", "18h", 0.1265, 0.8735, 0.2], ["F", "18h", 0.1327, 0.8673, 0.9416]], "relaxed_in": "r²SCAN+U (U = 2.4 eV on Ni)", "starting_structure": "a calculated one from the Alexandria database"}, "values": {"band_gap_eV": 0.0, "gap_of_one_spin_eV": 3.58, "sizes_of_the_largest_moments_within_atomic_spheres_μB": {"Ni": 1.76, "Rh": 0.25}}, "ground_state": {"method": "r²SCAN+U", "program": "dft", "energy_above_hull_meV_per_atom": 120, "band_gap_eV": 0.0, "magnetic_order": "ferromagnetic"}, "notes_on_the_results": {"notes": ["It is a half-metal in HSE06: the majority spin has a gap of 3.58 eV, with the Fermi level about 2.2 eV above the gap's lower edge.", "In r²SCAN+U it is a half-metal too.", "The remaining notes are on the crystal's structure and ground state.", "The ground state's Fermi level lies about 0.1 eV above a gap of about 0.9 eV, with 1 electron between them for every 18 atoms.", "The crystal comes out as a metal with its U, which suits insulators: a U favours moments, and an order of charges or orbitals that would open a gap can be missed."]}, "run_times": {"this_property": ["HSE06 single point with band energies (18 atoms, 4×4×4 k-mesh, bands at 3 k-points, spin-polarised): 3.6 min on 16 vCPUs (Intel Xeon).", "HSE06 single point with band energies (18 atoms, 4×4×4 k-mesh, bands at 3 k-points, spin-polarised): 1.9 min on 32 vCPUs (Intel Xeon).", "PBEsol+U single point, 2 runs (18 atoms, 2×2×2 k-mesh, spin-polarised): 7 to 8 s each on 4 vCPUs (Intel Xeon).", "PBEsol+U search for the lowest filling of the orbitals (18 atoms, 2×2×2 k-mesh, spin-polarised, light settings): 48 s on 4 vCPUs (Intel Xeon).", "Together these used 2.1 vCPU-hours."]}}